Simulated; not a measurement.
{"material": "amorphous Y₀.₈La₀.₂O₁.₅ on 4H-SiC", "family": "amorphous insulators on GaN and silicon carbide", "design": {"channel": "4H-SiC", "host": "Y", "guest": "La", "share": 0.2, "nitrogen": 0}, "what": "one periodic stack of partly crystallised Y₀.₈La₀.₂O₁.₅ and 4H-SiC(0001), with two interfaces", "formula": "La7Y29C120H24O66Si120", "method": "Quenched from the melt with the learned potential PET-MAD, and partly relaxed in r²SCAN with the channel's inner planes held. The barriers use this stack's line-up, HSE06 edges for the channel, and dielectric-dependent PBE0 edges for the vibrating glass. The channel is two mirrored halves, whose backs are capped with hydrogen and face each other across a gap.", "check_against_measurements": {"summary": "Barriers for holes were compared with 18 photoemission values from three groups, mostly of simple oxides on GaN. A change of insulator within one group's values was 0.63 eV off, against 1.03 eV for predicting no change, but among the metal oxides alone it was hardly better than predicting no change. Barriers for electrons failed the same check (1.6 eV off, no better than no change), and oxynitrides, the interface's own dipole and the other properties are unchecked.", "properties": {"barrier for holes": {"bar": "missed, with an error in a change of 0.63 eV, where 0.5 was allowed and predicting no change gives 1.03", "least_change_taken_as_resolved": "0.65 eV"}}, "failed": {"barrier for electrons": "an error in a change of 1.63 eV, against a bar of 0.50 and 1.60 for predicting no change"}}, "known_limit": "Against 12 measured cases on GaN and SiC, ten of this method's conduction edges were within about 0.8 eV, as often high as low. MgO's was about 3 eV too low, and that of an oxide of Al and Ti 1.5 eV too high. So a change in the barrier for electrons between insulators was no better than predicting none.", "caveats": ["By our own rule, a cell is partly crystallised if its cations' strongest Bragg peak is over half a perfect crystal's. Glassy ones have 0.15 to 0.4 of it, and some lie between.", "The hybrid's gaps of these glasses can miss those of real films by about 2 eV either way. Silica's is 9.9 eV against a measured 8.9 (Afanas'ev and Stesmans, 2000), and MgO's barriers on GaN are 2.3 eV for holes and 0.1 for electrons, against a measured 1.2 and 2.8 (Supardan and colleagues, 2019)."], "caution": "Some of these results are doubtful; see the notes after them.", "quench_ps": 13.8, "partly_crystallised": true, "strongest_bragg_peak_of_the_cations": 0.546, "barriers_ev": {"electrons": 0.071, "holes": 2.214}, "r2scan_gap_at_one_k_point_ev": 0.662, "largest_force_left_ev_angstrom": 0.176, "structure_from_learned_potential": {"lattice_angstrom": [[9.228, 5.328, 0.0], [-9.228, 5.328, 0.0], [0.0, 0.0, 45.515]], "sites_fractional": [["Si", 0.0057, 0.5066, 0.6029], ["Si", 0.1688, 0.8409, 0.6022], ["Si", 0.0016, 0.0029, 0.6022], ["Si", 0.1704, 0.3392, 0.6029], ["Si", 0.3352, 0.6763, 0.6039], ["Si", 0.3366, 0.172, 0.6011], ["Si", 0.5052, 0.5095, 0.6029], ["Si", 0.6691, 0.8414, 0.601], ["Si", 0.5034, 0.0067, 0.602], ["Si", 0.6735, 0.3399, 0.6027], ["Si", 0.8366, 0.6717, 0.6025], ["Si", 0.8409, 0.1724, 0.6016], ["C", 0.1697, 0.6737, 0.5885], ["C", 0.3367, 0.0054, 0.5879], ["C", 0.1688, 0.1715, 0.5885], ["C", 0.3367, 0.5075, 0.5894], ["C", 0.5003, 0.839, 0.588], ["C", 0.5052, 0.3408, 0.5889], ["C", 0.6703, 0.6725, 0.5881], ["C", 0.8377, 0.0053, 0.5874], ["C", 0.6712, 0.1718, 0.5885], ["C", 0.8377, 0.5052, 0.5884], ["C", 0.0019, 0.8375, 0.5879], ["C", 0.0054, 0.3398, 0.588], ["Si", 0.1671, 0.6677, 0.5472], ["Si", 0.3337, 0.0008, 0.5467], ["Si", 0.1671, 0.1674, 0.547], ["Si", 0.3338, 0.5016, 0.5475], ["Si", 0.4994, 0.8339, 0.5469], ["Si", 0.5004, 0.3342, 0.5471], ["Si", 0.6672, 0.6673, 0.547], ["Si", 0.8342, 0.0008, 0.5466], ["Si", 0.6675, 0.1675, 0.547], ["Si", 0.8341, 0.5009, 0.5472], ["Si", 0.9999, 0.8336, 0.5469], ["Si", 0.001, 0.3346, 0.547], ["C", 0.1667, 0.5, 0.5331], ["C", 0.3333, 0.8333, 0.5331], ["C", 0.1667, 1.0, 0.5331], ["C", 0.3333, 0.3333, 0.5331], ["C", 0.5, 0.6667, 0.5331], ["C", 0.5, 0.1667, 0.5331], ["C", 0.6667, 0.5, 0.5331], ["C", 0.8333, 0.8333, 0.5331], ["C", 0.6667, 1.0, 0.5331], ["C", 0.8333, 0.3333, 0.5331], ["C", 0.0, 0.6667, 0.5331], ["C", 0.0, 0.1667, 0.5331], ["Si", 0.1667, 0.5, 0.4915], ["Si", 0.3333, 0.8333, 0.4915], ["Si", 0.1667, 1.0, 0.4915], ["Si", 0.3333, 0.3333, 0.4915], ["Si", 0.5, 0.6667, 0.4915], ["Si", 0.5, 0.1667, 0.4915], ["Si", 0.6667, 0.5, 0.4915], ["Si", 0.8333, 0.8333, 0.4915], ["Si", 0.6667, 1.0, 0.4915], ["Si", 0.8333, 0.3333, 0.4915], ["Si", 0.0, 0.6667, 0.4915], ["Si", 0.0, 0.1667, 0.4915], ["C", 0.1667, 0.6667, 0.4776], ["C", 0.3333, 0.0, 0.4776], ["C", 0.1667, 0.1667, 0.4776], ["C", 0.3333, 0.5, 0.4776], ["C", 0.5, 0.8333, 0.4776], ["C", 0.5, 0.3333, 0.4776], ["C", 0.6667, 0.6667, 0.4776], ["C", 0.8333, 0.0, 0.4776], ["C", 0.6667, 0.1667, 0.4776], ["C", 0.8333, 0.5, 0.4776], ["C", 0.0, 0.8333, 0.4776], ["C", 0.0, 0.3333, 0.4776], ["Si", 0.1667, 0.6667, 0.4361], ["Si", 0.3333, 0.0, 0.4361], ["Si", 0.1667, 0.1667, 0.4361], ["Si", 0.3333, 0.5, 0.4361], ["Si", 0.5, 0.8333, 0.4361], ["Si", 0.5, 0.3333, 0.4361], ["Si", 0.6667, 0.6667, 0.4361], ["Si", 0.8333, 0.0, 0.4361], ["Si", 0.6667, 0.1667, 0.4361], ["Si", 0.8333, 0.5, 0.4361], ["Si", 0.0, 0.8333, 0.4361], ["Si", 0.0, 0.3333, 0.4361], ["C", 1.0, 0.5, 0.4224], ["C", 0.1667, 0.8333, 0.4224], ["C", 0.0, 0.0, 0.4224], ["C", 0.1667, 0.3333, 0.4224], ["C", 0.3333, 0.6667, 0.4224], ["C", 0.3333, 0.1667, 0.4224], ["C", 0.5, 0.5, 0.4224], ["C", 0.6667, 0.8333, 0.4224], ["C", 0.5, 1.0, 0.4224], ["C", 0.6667, 0.3333, 0.4224], ["C", 0.8333, 0.6667, 0.4224], ["C", 0.8333, 0.1667, 0.4224], ["Si", 1.0, 0.5, 0.3808], ["Si", 0.1667, 0.8333, 0.3808], ["Si", 0.0, 0.0, 0.3808], ["Si", 0.1667, 0.3333, 0.3808], ["Si", 0.3333, 0.6667, 0.3808], ["Si", 0.3333, 0.1667, 0.3808], ["Si", 0.5, 0.5, 0.3808], ["Si", 0.6667, 0.8333, 0.3808], ["Si", 0.5, 1.0, 0.3808], ["Si", 0.6667, 0.3333, 0.3808], ["Si", 0.8333, 0.6667, 0.3808], ["Si", 0.8333, 0.1667, 0.3808], ["C", 0.1667, 0.6667, 0.367], ["C", 0.3333, 0.0, 0.367], ["C", 0.1667, 0.1667, 0.367], ["C", 0.3333, 0.5, 0.367], ["C", 0.5, 0.8333, 0.367], ["C", 0.5, 0.3333, 0.367], ["C", 0.6667, 0.6667, 0.367], ["C", 0.8333, 0.0, 0.367], ["C", 0.6667, 0.1667, 0.367], ["C", 0.8333, 0.5, 0.367], ["C", 0.0, 0.8333, 0.367], ["C", 0.0, 0.3333, 0.367], ["H", 0.1667, 0.6667, 0.3434], ["H", 0.3333, 0.0, 0.3434], ["H", 0.1667, 0.1667, 0.3434], ["H", 0.3333, 0.5, 0.3434], ["H", 0.5, 0.8333, 0.3434], ["H", 0.5, 0.3333, 0.3434], ["H", 0.6667, 0.6667, 0.3434], ["H", 0.8333, 0.0, 0.3434], ["H", 0.6667, 0.1667, 0.3434], ["H", 0.8333, 0.5, 0.3434], ["H", 0.0, 0.8333, 0.3434], ["H", 0.0, 0.3333, 0.3434], ["Si", 0.998, 0.5002, 0.0001], ["Si", 0.1699, 0.832, 0.9986], ["Si", 0.9988, 0.9943, 0.999], ["Si", 0.1675, 0.3354, 0.0007], ["Si", 0.3323, 0.6619, 0.9992], ["Si", 0.3306, 0.1692, 0.9987], ["Si", 0.507, 0.501, 0.9988], ["Si", 0.665, 0.8324, 0.9988], ["Si", 0.4959, 0.9967, 0.9995], ["Si", 0.6624, 0.3259, 0.999], ["Si", 0.8355, 0.663, 0.0004], ["Si", 0.8362, 0.1672, 0.9992], ["C", 0.1674, 0.6652, 0.0135], ["C", 0.3325, 0.0016, 0.0131], ["C", 0.1625, 0.1645, 0.0131], ["C", 0.3372, 0.4989, 0.0135], ["C", 0.4985, 0.8307, 0.0129], ["C", 0.4996, 0.332, 0.0132], ["C", 0.6701, 0.6688, 0.0131], ["C", 0.8334, 0.9983, 0.0127], ["C", 0.6666, 0.1621, 0.013], ["C", 0.8295, 0.4949, 0.0139], ["C", 0.0021, 0.8312, 0.0131], ["C", 0.9997, 0.3336, 0.0135], ["Si", 0.167, 0.6667, 0.055], ["Si", 0.3331, 0.0004, 0.0548], ["Si", 0.1659, 0.166, 0.055], ["Si", 0.3343, 0.4999, 0.0551], ["Si", 0.4997, 0.8328, 0.0549], ["Si", 0.4998, 0.3331, 0.0549], ["Si", 0.6671, 0.6671, 0.055], ["Si", 0.8333, 0.9997, 0.0549], ["Si", 0.6667, 0.1659, 0.0549], ["Si", 0.8324, 0.499, 0.0553], ["Si", 0.0007, 0.8332, 0.055], ["Si", 0.9997, 0.3333, 0.0553], ["C", 0.1667, 0.5, 0.069], ["C", 0.3333, 0.8333, 0.069], ["C", 0.1667, 1.0, 0.069], ["C", 0.3333, 0.3333, 0.069], ["C", 0.5, 0.6667, 0.069], ["C", 0.5, 0.1667, 0.069], ["C", 0.6667, 0.5, 0.069], ["C", 0.8333, 0.8333, 0.069], ["C", 0.6667, 1.0, 0.069], ["C", 0.8333, 0.3333, 0.069], ["C", 0.0, 0.6667, 0.069], ["C", 0.0, 0.1667, 0.069], ["Si", 0.1667, 0.5, 0.1106], ["Si", 0.3333, 0.8333, 0.1106], ["Si", 0.1667, 1.0, 0.1106], ["Si", 0.3333, 0.3333, 0.1106], ["Si", 0.5, 0.6667, 0.1106], ["Si", 0.5, 0.1667, 0.1106], ["Si", 0.6667, 0.5, 0.1106], ["Si", 0.8333, 0.8333, 0.1106], ["Si", 0.6667, 1.0, 0.1106], ["Si", 0.8333, 0.3333, 0.1106], ["Si", 0.0, 0.6667, 0.1106], ["Si", 0.0, 0.1667, 0.1106], ["C", 0.1667, 0.6667, 0.1245], ["C", 0.3333, 0.0, 0.1245], ["C", 0.1667, 0.1667, 0.1245], ["C", 0.3333, 0.5, 0.1245], ["C", 0.5, 0.8333, 0.1245], ["C", 0.5, 0.3333, 0.1245], ["C", 0.6667, 0.6667, 0.1245], ["C", 0.8333, 0.0, 0.1245], ["C", 0.6667, 0.1667, 0.1245], ["C", 0.8333, 0.5, 0.1245], ["C", 0.0, 0.8333, 0.1245], ["C", 0.0, 0.3333, 0.1245], ["Si", 0.1667, 0.6667, 0.166], ["Si", 0.3333, 0.0, 0.166], ["Si", 0.1667, 0.1667, 0.166], ["Si", 0.3333, 0.5, 0.166], ["Si", 0.5, 0.8333, 0.166], ["Si", 0.5, 0.3333, 0.166], ["Si", 0.6667, 0.6667, 0.166], ["Si", 0.8333, 0.0, 0.166], ["Si", 0.6667, 0.1667, 0.166], ["Si", 0.8333, 0.5, 0.166], ["Si", 0.0, 0.8333, 0.166], ["Si", 0.0, 0.3333, 0.166], ["C", 1.0, 0.5, 0.1797], ["C", 0.1667, 0.8333, 0.1797], ["C", 0.0, 0.0, 0.1797], ["C", 0.1667, 0.3333, 0.1797], ["C", 0.3333, 0.6667, 0.1797], ["C", 0.3333, 0.1667, 0.1797], ["C", 0.5, 0.5, 0.1797], ["C", 0.6667, 0.8333, 0.1797], ["C", 0.5, 1.0, 0.1797], ["C", 0.6667, 0.3333, 0.1797], ["C", 0.8333, 0.6667, 0.1797], ["C", 0.8333, 0.1667, 0.1797], ["Si", 1.0, 0.5, 0.2213], ["Si", 0.1667, 0.8333, 0.2213], ["Si", 0.0, 0.0, 0.2213], ["Si", 0.1667, 0.3333, 0.2213], ["Si", 0.3333, 0.6667, 0.2213], ["Si", 0.3333, 0.1667, 0.2213], ["Si", 0.5, 0.5, 0.2213], ["Si", 0.6667, 0.8333, 0.2213], ["Si", 0.5, 1.0, 0.2213], ["Si", 0.6667, 0.3333, 0.2213], ["Si", 0.8333, 0.6667, 0.2213], ["Si", 0.8333, 0.1667, 0.2213], ["C", 0.1667, 0.6667, 0.2351], ["C", 0.3333, 0.0, 0.2351], ["C", 0.1667, 0.1667, 0.2351], ["C", 0.3333, 0.5, 0.2351], ["C", 0.5, 0.8333, 0.2351], ["C", 0.5, 0.3333, 0.2351], ["C", 0.6667, 0.6667, 0.2351], ["C", 0.8333, 0.0, 0.2351], ["C", 0.6667, 0.1667, 0.2351], ["C", 0.8333, 0.5, 0.2351], ["C", 0.0, 0.8333, 0.2351], ["C", 0.0, 0.3333, 0.2351], ["H", 0.1667, 0.6667, 0.2586], ["H", 0.3333, 0.0, 0.2586], ["H", 0.1667, 0.1667, 0.2586], ["H", 0.3333, 0.5, 0.2586], ["H", 0.5, 0.8333, 0.2586], ["H", 0.5, 0.3333, 0.2586], ["H", 0.6667, 0.6667, 0.2586], ["H", 0.8333, 0.0, 0.2586], ["H", 0.6667, 0.1667, 0.2586], ["H", 0.8333, 0.5, 0.2586], ["H", 0.0, 0.8333, 0.2586], ["H", 0.0, 0.3333, 0.2586], ["Y", 0.3755, 0.5041, 0.7368], ["O", 0.8401, 0.6751, 0.6383], ["O", 0.9204, 0.5292, 0.75], ["Y", 0.7121, 0.5813, 0.8567], ["O", 0.5672, 0.1778, 0.7956], ["O", 0.304, 0.9879, 0.7505], ["Y", 0.1346, 0.743, 0.7419], ["Y", 0.9918, 0.3615, 0.7408], ["O", 0.5058, 0.3708, 0.8459], ["Y", 0.8614, 0.4815, 0.6732], ["O", 0.9671, 0.4537, 0.9079], ["O", 0.5189, 0.9666, 0.7041], ["O", 0.8371, 0.9909, 0.9066], ["O", 0.0498, 0.017, 0.6988], ["O", 0.4435, 0.6333, 0.6939], ["O", 0.7135, 0.5793, 0.7946], ["O", 0.6694, 0.2909, 0.6933], ["O", 0.2052, 0.5709, 0.7354], ["O", 0.5442, 0.8969, 0.7777], ["O", 0.7892, 0.6381, 0.6939], ["Y", 0.03, 0.1673, 0.9357], ["O", 0.982, 0.3523, 0.6908], ["O", 0.6789, 0.3426, 0.6384], ["O", 0.6662, 0.8389, 0.9618], ["O", 0.9729, 0.825, 0.7512], ["Y", 0.7753, 0.6257, 0.7434], ["Y", 0.0041, 0.8379, 0.671], ["Y", 0.1607, 0.8378, 0.8593], ["O", 0.211, 0.2861, 0.9058], ["Y", 0.8042, 0.4719, 0.9351], ["O", 0.9361, 0.8023, 0.8429], ["Y", 0.8067, 0.7935, 0.9345], ["O", 0.489, 0.9907, 0.9633], ["O", 0.1173, 0.7304, 0.6926], ["La", 0.9421, 0.5543, 0.8062], ["O", 0.3073, 0.0749, 0.8721], ["La", 0.9899, 0.3775, 0.8646], ["O", 0.3272, 0.6236, 0.9031], ["La", 0.3326, 0.0334, 0.9286], ["O", 0.9906, 0.506, 0.9644], ["O", 0.1424, 0.7892, 0.7951], ["La", 0.548, 0.1658, 0.7356], ["O", 0.3283, 0.686, 0.6397], ["Y", 0.3519, 0.4816, 0.9356], ["O", 0.5013, 0.0123, 0.6381], ["Y", 0.83, 0.9646, 0.8545], ["Y", 0.2193, 0.1371, 0.7283], ["O", 0.8404, 0.6577, 0.9641], ["O", 0.8465, 0.1674, 0.9622], ["O", 0.1451, 0.2773, 0.7525], ["O", 0.3273, 0.6478, 0.9631], ["La", 0.0337, 0.9464, 0.797], ["Y", 0.2657, 0.2496, 0.8614], ["Y", 0.6035, 0.7262, 0.7958], ["Y", 0.0093, 0.1581, 0.6719], ["O", 0.7598, 0.1237, 0.8455], ["O", 0.9676, 0.3434, 0.7946], ["La", 0.4589, 0.305, 0.6695], ["Y", 0.3613, 0.6682, 0.8577], ["O", 0.1795, 0.8306, 0.9628], ["O", 0.3183, 0.1763, 0.9632], ["O", 0.2437, 0.4406, 0.8446], ["O", 0.2642, 0.3278, 0.695], ["O", 0.6647, 0.8503, 0.6358], ["O", 0.5702, 0.1076, 0.9049], ["O", 0.9904, 0.9822, 0.9619], ["Y", 0.7572, 0.123, 0.7962], ["O", 0.0129, 0.5099, 0.6384], ["O", 0.1672, 0.3433, 0.9644], ["O", 0.3464, 0.0888, 0.6905], ["O", 0.6177, 0.7026, 0.7457], ["O", 0.1218, 0.6157, 0.8468], ["O", 0.1734, 0.8586, 0.6376], ["Y", 0.2205, 0.5074, 0.6736], ["O", 0.0045, 0.0028, 0.6378], ["Y", 0.6628, 0.0238, 0.9353], ["O", 0.1667, 0.813, 0.9044], ["Y", 0.6414, 0.7092, 0.67], ["O", 0.4003, 0.5053, 0.7873], ["O", 0.5125, 0.5157, 0.6388], ["Y", 0.1628, 0.6489, 0.9326], ["O", 0.606, 0.7295, 0.8458], ["O", 0.8115, 0.945, 0.8012], ["O", 0.0443, 0.1399, 0.8405], ["La", 0.5613, 0.166, 0.8579], ["Y", 0.1738, 0.3328, 0.801], ["O", 0.4765, 0.3454, 0.7423], ["Y", 0.3332, 0.8794, 0.6724], ["O", 0.7753, 0.9785, 0.6891], ["Y", 0.6842, 0.1096, 0.6698], ["O", 0.5236, 0.5124, 0.963], ["O", 0.3897, 0.8916, 0.8414], ["O", 0.1709, 0.3371, 0.6387], ["O", 0.7697, 0.1494, 0.7465], ["O", 0.8009, 0.431, 0.8472], ["Y", 0.6591, 0.9179, 0.7309], ["O", 0.852, 0.1727, 0.637], ["Y", 0.497, 0.3547, 0.796], ["Y", 0.3818, 0.9434, 0.7949], ["O", 0.2653, 0.1818, 0.8023], ["O", 0.6573, 0.3118, 0.9633], ["O", 0.7455, 0.6103, 0.9039]]}, "structure_after_r2scan": {"lattice_angstrom": [[9.228, 5.328, 0.0], [-9.228, 5.328, 0.0], [0.0, 0.0, 45.515]], "sites_fractional": [["Si", 0.0025, 0.504, 0.6033], ["Si", 0.1629, 0.8359, 0.6022], ["Si", 0.9976, 0.9982, 0.6024], ["Si", 0.168, 0.3389, 0.6031], ["Si", 0.3322, 0.6727, 0.6045], ["Si", 0.3325, 0.1683, 0.5939], ["Si", 0.4975, 0.5024, 0.6032], ["Si", 0.664, 0.8377, 0.6017], ["Si", 0.5015, 0.0034, 0.6024], ["Si", 0.6708, 0.3369, 0.6033], ["Si", 0.8305, 0.6692, 0.6029], ["Si", 0.8387, 0.1705, 0.6029], ["C", 0.1672, 0.6712, 0.589], ["C", 0.3334, 0.0014, 0.5881], ["C", 0.1653, 0.169, 0.5887], ["C", 0.3332, 0.5048, 0.5895], ["C", 0.4972, 0.8361, 0.5883], ["C", 0.5013, 0.336, 0.5889], ["C", 0.664, 0.6683, 0.5888], ["C", 0.8342, 0.0023, 0.5883], ["C", 0.6691, 0.1696, 0.5893], ["C", 0.8342, 0.5034, 0.5891], ["C", 0.9978, 0.834, 0.5881], ["C", 0.0021, 0.3369, 0.5886], ["Si", 0.1665, 0.667, 0.5474], ["Si", 0.3334, 0.9993, 0.546], ["Si", 0.1655, 0.1669, 0.5462], ["Si", 0.3332, 0.5019, 0.5476], ["Si", 0.4992, 0.8334, 0.5471], ["Si", 0.5009, 0.3343, 0.5462], ["Si", 0.666, 0.667, 0.5473], ["Si", 0.8332, 0.0, 0.547], ["Si", 0.668, 0.1671, 0.5474], ["Si", 0.834, 0.5006, 0.5475], ["Si", 0.9987, 0.8324, 0.5469], ["Si", 0.0004, 0.3343, 0.5473], ["C", 0.1667, 0.5, 0.5331], ["C", 0.3333, 0.8333, 0.5331], ["C", 0.1667, 1.0, 0.5331], ["C", 0.3333, 0.3333, 0.5331], ["C", 0.5, 0.6667, 0.5331], ["C", 0.5, 0.1667, 0.5331], ["C", 0.6667, 0.5, 0.5331], ["C", 0.8333, 0.8333, 0.5331], ["C", 0.6667, 1.0, 0.5331], ["C", 0.8333, 0.3333, 0.5331], ["C", 0.0, 0.6667, 0.5331], ["C", 0.0, 0.1667, 0.5331], ["Si", 0.1667, 0.5, 0.4915], ["Si", 0.3333, 0.8333, 0.4915], ["Si", 0.1667, 1.0, 0.4915], ["Si", 0.3333, 0.3333, 0.4915], ["Si", 0.5, 0.6667, 0.4915], ["Si", 0.5, 0.1667, 0.4915], ["Si", 0.6667, 0.5, 0.4915], ["Si", 0.8333, 0.8333, 0.4915], ["Si", 0.6667, 1.0, 0.4915], ["Si", 0.8333, 0.3333, 0.4915], ["Si", 0.0, 0.6667, 0.4915], ["Si", 0.0, 0.1667, 0.4915], ["C", 0.1667, 0.6667, 0.4776], ["C", 0.3333, 0.0, 0.4776], ["C", 0.1667, 0.1667, 0.4776], ["C", 0.3333, 0.5, 0.4776], ["C", 0.5, 0.8333, 0.4776], ["C", 0.5, 0.3333, 0.4776], ["C", 0.6667, 0.6667, 0.4776], ["C", 0.8333, 0.0, 0.4776], ["C", 0.6667, 0.1667, 0.4776], ["C", 0.8333, 0.5, 0.4776], ["C", 0.0, 0.8333, 0.4776], ["C", 0.0, 0.3333, 0.4776], ["Si", 0.1667, 0.6667, 0.4361], ["Si", 0.3333, 0.0, 0.4361], ["Si", 0.1667, 0.1667, 0.4361], ["Si", 0.3333, 0.5, 0.4361], ["Si", 0.5, 0.8333, 0.4361], ["Si", 0.5, 0.3333, 0.4361], ["Si", 0.6667, 0.6667, 0.4361], ["Si", 0.8333, 0.0, 0.4361], ["Si", 0.6667, 0.1667, 0.4361], ["Si", 0.8333, 0.5, 0.4361], ["Si", 0.0, 0.8333, 0.4361], ["Si", 0.0, 0.3333, 0.4361], ["C", 1.0, 0.5, 0.4224], ["C", 0.1667, 0.8333, 0.4224], ["C", 0.0, 0.0, 0.4224], ["C", 0.1667, 0.3333, 0.4224], ["C", 0.3333, 0.6667, 0.4224], ["C", 0.3333, 0.1667, 0.4224], ["C", 0.5, 0.5, 0.4224], ["C", 0.6667, 0.8333, 0.4224], ["C", 0.5, 1.0, 0.4224], ["C", 0.6667, 0.3333, 0.4224], ["C", 0.8333, 0.6667, 0.4224], ["C", 0.8333, 0.1667, 0.4224], ["Si", 1.0, 0.5, 0.3808], ["Si", 0.1667, 0.8333, 0.3808], ["Si", 0.0, 0.0, 0.3808], ["Si", 0.1667, 0.3333, 0.3808], ["Si", 0.3333, 0.6667, 0.3808], ["Si", 0.3333, 0.1667, 0.3808], ["Si", 0.5, 0.5, 0.3808], ["Si", 0.6667, 0.8333, 0.3808], ["Si", 0.5, 1.0, 0.3808], ["Si", 0.6667, 0.3333, 0.3808], ["Si", 0.8333, 0.6667, 0.3808], ["Si", 0.8333, 0.1667, 0.3808], ["C", 0.1667, 0.6667, 0.367], ["C", 0.3333, 0.0, 0.367], ["C", 0.1667, 0.1667, 0.367], ["C", 0.3333, 0.5, 0.367], ["C", 0.5, 0.8333, 0.367], ["C", 0.5, 0.3333, 0.367], ["C", 0.6667, 0.6667, 0.367], ["C", 0.8333, 0.0, 0.367], ["C", 0.6667, 0.1667, 0.367], ["C", 0.8333, 0.5, 0.367], ["C", 0.0, 0.8333, 0.367], ["C", 0.0, 0.3333, 0.367], ["H", 0.1667, 0.6667, 0.3434], ["H", 0.3333, 0.0, 0.3434], ["H", 0.1667, 0.1667, 0.3434], ["H", 0.3333, 0.5, 0.3434], ["H", 0.5, 0.8333, 0.3434], ["H", 0.5, 0.3333, 0.3434], ["H", 0.6667, 0.6667, 0.3434], ["H", 0.8333, 0.0, 0.3434], ["H", 0.6667, 0.1667, 0.3434], ["H", 0.8333, 0.5, 0.3434], ["H", 0.0, 0.8333, 0.3434], ["H", 0.0, 0.3333, 0.3434], ["Si", 0.9982, 0.4972, 0.9999], ["Si", 0.1697, 0.8299, 0.9994], ["Si", 0.9979, 0.994, 0.9983], ["Si", 0.1653, 0.331, 0.0007], ["Si", 0.3346, 0.6599, 0.9999], ["Si", 0.3324, 0.1682, 0.9994], ["Si", 0.5066, 0.4994, 0.9994], ["Si", 0.6652, 0.831, 0.9993], ["Si", 0.4949, 0.9953, 0.0], ["Si", 0.6632, 0.3258, 0.9997], ["Si", 0.8354, 0.6601, 0.0001], ["Si", 0.8318, 0.1627, 0.0004], ["C", 0.1675, 0.6626, 0.0135], ["C", 0.3319, 0.9998, 0.0136], ["C", 0.1628, 0.1625, 0.0131], ["C", 0.3356, 0.4952, 0.0138], ["C", 0.4987, 0.8297, 0.0133], ["C", 0.5005, 0.3314, 0.0137], ["C", 0.6703, 0.6671, 0.0132], ["C", 0.833, 0.9963, 0.0132], ["C", 0.6645, 0.1611, 0.0137], ["C", 0.8312, 0.4938, 0.014], ["C", 0.0014, 0.83, 0.0127], ["C", 0.9984, 0.3311, 0.0136], ["Si", 0.1668, 0.666, 0.055], ["Si", 0.333, 0.0001, 0.055], ["Si", 0.1656, 0.1655, 0.0549], ["Si", 0.3339, 0.499, 0.0552], ["Si", 0.4998, 0.8326, 0.055], ["Si", 0.5, 0.333, 0.055], ["Si", 0.6674, 0.667, 0.055], ["Si", 0.8334, 0.9992, 0.0549], ["Si", 0.6661, 0.1656, 0.0551], ["Si", 0.8327, 0.4988, 0.0552], ["Si", 0.0004, 0.8332, 0.0547], ["Si", 0.9995, 0.333, 0.0552], ["C", 0.1667, 0.5, 0.069], ["C", 0.3333, 0.8333, 0.069], ["C", 0.1667, 1.0, 0.069], ["C", 0.3333, 0.3333, 0.069], ["C", 0.5, 0.6667, 0.069], ["C", 0.5, 0.1667, 0.069], ["C", 0.6667, 0.5, 0.069], ["C", 0.8333, 0.8333, 0.069], ["C", 0.6667, 1.0, 0.069], ["C", 0.8333, 0.3333, 0.069], ["C", 0.0, 0.6667, 0.069], ["C", 0.0, 0.1667, 0.069], ["Si", 0.1667, 0.5, 0.1106], ["Si", 0.3333, 0.8333, 0.1106], ["Si", 0.1667, 1.0, 0.1106], ["Si", 0.3333, 0.3333, 0.1106], ["Si", 0.5, 0.6667, 0.1106], ["Si", 0.5, 0.1667, 0.1106], ["Si", 0.6667, 0.5, 0.1106], ["Si", 0.8333, 0.8333, 0.1106], ["Si", 0.6667, 1.0, 0.1106], ["Si", 0.8333, 0.3333, 0.1106], ["Si", 0.0, 0.6667, 0.1106], ["Si", 0.0, 0.1667, 0.1106], ["C", 0.1667, 0.6667, 0.1245], ["C", 0.3333, 0.0, 0.1245], ["C", 0.1667, 0.1667, 0.1245], ["C", 0.3333, 0.5, 0.1245], ["C", 0.5, 0.8333, 0.1245], ["C", 0.5, 0.3333, 0.1245], ["C", 0.6667, 0.6667, 0.1245], ["C", 0.8333, 0.0, 0.1245], ["C", 0.6667, 0.1667, 0.1245], ["C", 0.8333, 0.5, 0.1245], ["C", 0.0, 0.8333, 0.1245], ["C", 0.0, 0.3333, 0.1245], ["Si", 0.1667, 0.6667, 0.166], ["Si", 0.3333, 0.0, 0.166], ["Si", 0.1667, 0.1667, 0.166], ["Si", 0.3333, 0.5, 0.166], ["Si", 0.5, 0.8333, 0.166], ["Si", 0.5, 0.3333, 0.166], ["Si", 0.6667, 0.6667, 0.166], ["Si", 0.8333, 0.0, 0.166], ["Si", 0.6667, 0.1667, 0.166], ["Si", 0.8333, 0.5, 0.166], ["Si", 0.0, 0.8333, 0.166], ["Si", 0.0, 0.3333, 0.166], ["C", 1.0, 0.5, 0.1797], ["C", 0.1667, 0.8333, 0.1797], ["C", 0.0, 0.0, 0.1797], ["C", 0.1667, 0.3333, 0.1797], ["C", 0.3333, 0.6667, 0.1797], ["C", 0.3333, 0.1667, 0.1797], ["C", 0.5, 0.5, 0.1797], ["C", 0.6667, 0.8333, 0.1797], ["C", 0.5, 1.0, 0.1797], ["C", 0.6667, 0.3333, 0.1797], ["C", 0.8333, 0.6667, 0.1797], ["C", 0.8333, 0.1667, 0.1797], ["Si", 1.0, 0.5, 0.2213], ["Si", 0.1667, 0.8333, 0.2213], ["Si", 0.0, 0.0, 0.2213], ["Si", 0.1667, 0.3333, 0.2213], ["Si", 0.3333, 0.6667, 0.2213], ["Si", 0.3333, 0.1667, 0.2213], ["Si", 0.5, 0.5, 0.2213], ["Si", 0.6667, 0.8333, 0.2213], ["Si", 0.5, 1.0, 0.2213], ["Si", 0.6667, 0.3333, 0.2213], ["Si", 0.8333, 0.6667, 0.2213], ["Si", 0.8333, 0.1667, 0.2213], ["C", 0.1667, 0.6667, 0.2351], ["C", 0.3333, 0.0, 0.2351], ["C", 0.1667, 0.1667, 0.2351], ["C", 0.3333, 0.5, 0.2351], ["C", 0.5, 0.8333, 0.2351], ["C", 0.5, 0.3333, 0.2351], ["C", 0.6667, 0.6667, 0.2351], ["C", 0.8333, 0.0, 0.2351], ["C", 0.6667, 0.1667, 0.2351], ["C", 0.8333, 0.5, 0.2351], ["C", 0.0, 0.8333, 0.2351], ["C", 0.0, 0.3333, 0.2351], ["H", 0.1667, 0.6667, 0.2586], ["H", 0.3333, 0.0, 0.2586], ["H", 0.1667, 0.1667, 0.2586], ["H", 0.3333, 0.5, 0.2586], ["H", 0.5, 0.8333, 0.2586], ["H", 0.5, 0.3333, 0.2586], ["H", 0.6667, 0.6667, 0.2586], ["H", 0.8333, 0.0, 0.2586], ["H", 0.6667, 0.1667, 0.2586], ["H", 0.8333, 0.5, 0.2586], ["H", 0.0, 0.8333, 0.2586], ["H", 0.0, 0.3333, 0.2586], ["Y", 0.3553, 0.4664, 0.7382], ["O", 0.8261, 0.6783, 0.6388], ["O", 0.8955, 0.4766, 0.7497], ["Y", 0.6897, 0.5382, 0.8576], ["O", 0.5443, 0.1281, 0.795], ["O", 0.2824, 0.9449, 0.7499], ["Y", 0.1071, 0.7006, 0.7412], ["Y", 0.9737, 0.3183, 0.7409], ["O", 0.4798, 0.3232, 0.8462], ["Y", 0.8522, 0.4286, 0.6735], ["O", 0.9236, 0.3241, 0.911], ["O", 0.5, 0.9171, 0.703], ["O", 0.8197, 0.967, 0.9059], ["O", 0.0526, 0.0034, 0.6985], ["O", 0.4477, 0.6124, 0.6968], ["O", 0.6894, 0.5251, 0.796], ["O", 0.6738, 0.2302, 0.6922], ["O", 0.1897, 0.5366, 0.7359], ["O", 0.52, 0.8445, 0.7786], ["O", 0.7257, 0.5435, 0.6934], ["Y", 0.0069, 0.1733, 0.9332], ["O", 0.9934, 0.3348, 0.6917], ["O", 0.67, 0.3425, 0.6389], ["O", 0.6657, 0.8367, 0.9625], ["O", 0.9357, 0.7632, 0.7507], ["Y", 0.7372, 0.5573, 0.743], ["Y", 0.9944, 0.8238, 0.6701], ["Y", 0.1326, 0.7943, 0.8607], ["O", 0.2119, 0.2514, 0.9078], ["Y", 0.8088, 0.4546, 0.9343], ["O", 0.9126, 0.7547, 0.8422], ["Y", 0.7982, 0.7799, 0.9352], ["O", 0.4855, 0.9895, 0.9639], ["O", 0.1054, 0.7165, 0.6925], ["La", 0.9177, 0.5079, 0.8065], ["O", 0.2757, 0.0297, 0.8726], ["La", 0.9572, 0.3193, 0.8631], ["O", 0.3108, 0.5933, 0.9036], ["La", 0.3066, 0.0205, 0.9295], ["O", 0.9943, 0.5012, 0.9636], ["O", 0.1177, 0.7395, 0.794], ["La", 0.5397, 0.1184, 0.7338], ["O", 0.3271, 0.6787, 0.6407], ["Y", 0.3485, 0.4558, 0.9361], ["O", 0.4935, 0.0031, 0.6384], ["Y", 0.8062, 0.9208, 0.855], ["Y", 0.2196, 0.1101, 0.7289], ["O", 0.8401, 0.6479, 0.9639], ["O", 0.8319, 0.1566, 0.9641], ["O", 0.1345, 0.2445, 0.7523], ["O", 0.3352, 0.6427, 0.9641], ["La", 0.0052, 0.8921, 0.7953], ["Y", 0.2435, 0.2098, 0.8627], ["Y", 0.582, 0.6755, 0.7973], ["Y", 0.0354, 0.1621, 0.6718], ["O", 0.7285, 0.0719, 0.8449], ["O", 0.9436, 0.2945, 0.7949], ["La", 0.4891, 0.3137, 0.6762], ["Y", 0.3324, 0.6237, 0.8576], ["O", 0.1821, 0.8257, 0.9636], ["O", 0.3283, 0.1776, 0.9638], ["O", 0.2184, 0.3968, 0.8447], ["O", 0.2626, 0.3098, 0.6956], ["O", 0.655, 0.8454, 0.637], ["O", 0.5344, 0.0746, 0.9051], ["O", 0.9855, 0.9845, 0.9613], ["Y", 0.7318, 0.0713, 0.7956], ["O", 0.0096, 0.5056, 0.6388], ["O", 0.1605, 0.3337, 0.9642], ["O", 0.3552, 0.0814, 0.6924], ["O", 0.5943, 0.6488, 0.749], ["O", 0.0938, 0.5706, 0.8488], ["O", 0.1666, 0.8556, 0.6377], ["Y", 0.2296, 0.5035, 0.6749], ["O", 0.006, 0.9998, 0.6381], ["Y", 0.6538, 0.0171, 0.9353], ["O", 0.1239, 0.7677, 0.9059], ["Y", 0.6356, 0.6809, 0.6684], ["O", 0.3777, 0.4548, 0.7887], ["O", 0.4952, 0.4923, 0.639], ["Y", 0.1756, 0.6448, 0.9355], ["O", 0.5828, 0.6827, 0.8471], ["O", 0.7891, 0.8966, 0.8024], ["O", 0.0198, 0.1038, 0.8425], ["La", 0.5307, 0.1159, 0.8576], ["Y", 0.15, 0.2834, 0.8015], ["O", 0.476, 0.312, 0.7417], ["Y", 0.3214, 0.8732, 0.6723], ["O", 0.7556, 0.8997, 0.6912], ["Y", 0.6736, 0.0316, 0.6681], ["O", 0.5234, 0.511, 0.9638], ["O", 0.3601, 0.8469, 0.8411], ["O", 0.1722, 0.3344, 0.6389], ["O", 0.7522, 0.0932, 0.7461], ["O", 0.7773, 0.3869, 0.8487], ["Y", 0.6257, 0.8514, 0.731], ["O", 0.8498, 0.1706, 0.6389], ["Y", 0.4733, 0.3042, 0.7965], ["Y", 0.3572, 0.895, 0.794], ["O", 0.2377, 0.1292, 0.8011], ["O", 0.6622, 0.3162, 0.9639], ["O", 0.7359, 0.5839, 0.9042]]}, "definitions": "The barrier for holes is the channel's valence edge less the insulator's, and that for electrons is the insulator's conduction edge less the channel's. By our own rule, the glass's valence edge passes over one filled level for every 20 anions, which in oxides usually puts it 0.2 to 0.7 eV under the highest, and with nitrogen can put it further. Its conduction edge passes over up to as many empty levels that are spread over fewer than ten atoms.", "notes_on_the_results": {"caveats": ["Half or more of this design's stacks partly crystallised, so its mean barriers aren't those of a wholly amorphous insulator."]}, "run_times": ["r²SCAN and HSE06 on the channel's crystal (8 atoms): 8 s on 16 vCPUs (Intel Xeon).", "melt, quench and vibrations of the glass with PET-MAD, 6 runs (100 atoms): 1,432 to 2,539 s each on 4 vCPUs (AMD EPYC).", "r²SCAN relaxation of the glass in the DFT code, 6 runs (100 atoms): 116 to 353 s each on 16 vCPUs (AMD EPYC, Intel Xeon).", "levels of the glass in the DFT code, once with HSE06 and twice with dielectric-dependent PBE0, 6 runs (100 atoms): 245 to 661 s each on 16 vCPUs (AMD EPYC, Intel Xeon).", "melt and quench of the insulator on the channel with PET-MAD, 10 runs (270 atoms): 729 to 1,856 s each on 16 vCPUs (AMD EPYC, Intel Xeon).", "r²SCAN relaxation of the stack in the DFT code, 10 runs (366 atoms): 270 to 1,092 s each on 16 vCPUs (Intel Xeon)."]}